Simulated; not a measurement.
{"formula": "CeNiGa6", "space_group": "P4/mmm", "property": "magnetic ground state among collinear orders", "method": {"name": "r²SCAN", "program": "dft", "known_error": "On compounds of Ce, Yb and the actinides in our tests, it told rightly whether a magnet has a net moment or is an antiferromagnet in 29 of 41, and gave moments to 30 of 43 that have no magnetic order."}, "notes": ["The moments are spins alone, and a site's is that within a sphere whose radius is about 0.4 of its atom's shortest bond.", "r²SCAN leaves the 4f electron of trivalent Ce at the Fermi level, which can make an insulator a metal. A partly filled 4f shell has several states in r²SCAN, and a calculation can end in one that is up to 0.1 eV per atom above the lowest.", "r²SCAN can give a metal moments that are too large, or that the real one lacks, and can choose the wrong order.", "The moment on Ce is the spin alone, without the orbital moment, which opposes the spin and is usually larger."], "caution": "Some of these results are doubtful; see the notes after them.", "structure": {"cell": {"a": 4.253, "c": 7.821}, "sites": [["Ce", "1a", 0, 0, 0], ["Ni", "1b", 0, 0, 0.5], ["Ga", "2h", 0.5, 0.5, 0.1527], ["Ga", "4i", 0, 0.5, 0.3362]], "relaxed_in": "r²SCAN", "starting_structure": "a calculated one from the Materials Project"}, "values": {"magnetic_order": "antiferromagnetic", "kind_of_order_is_decided_in_this_method": false, "net_moment_μB_per_formula_unit": 0.0, "site_moments_μB": {"Ce": [0.98, -0.98]}, "list_of_orders": [{"order": "the ground state's order (spins opposed in all of the Ce–Ce pairs at 4.23 Å and none at 7.87 Å)", "energy_meV_per_magnetic_atom": -105}, {"order": "spins opposed in all of the Ce–Ce pairs at 4.23 Å and all at 7.87 Å", "energy_meV_per_magnetic_atom": -91}, {"order": "spins opposed in half of the Ce–Ce pairs at 4.23 Å and none at 7.87 Å", "energy_meV_per_magnetic_atom": -74}, {"order": "spins opposed in half of the Ce–Ce pairs at 4.23 Å and all at 7.87 Å", "energy_meV_per_magnetic_atom": -72}, {"order": "parallel spins", "energy_meV_per_magnetic_atom": 0}]}, "ground_state": {"method": "r²SCAN", "program": "dft", "energy_above_hull_meV_per_atom": 0}, "notes_on_the_results": {"notes": ["By their coarse meshes of k-points, the list's energies can be several meV off.", "The magnetic order is undecided, since the states that were compared may fill their orbitals differently. The values are for the one that ends lowest. Spins are opposed in all of the Ce–Ce pairs at 4.25 Å and in none at 6.01 Å. The spins form alternating (110) layers, 3.0 Å apart.", "This is the lowest state found from seven collinear starts. The list's distances and energies, per Ce, are from rougher runs with fewer k-points, on the structure relaxed from parallel spins. With the two compared states relaxed and with the full k-points, this state lies 125 meV per Ce below parallel spins. The list leaves out further states, from −2.3 up.", "In our runs on such 4f spins, the parallel order and the best opposed one mostly lie within a few meV, so a difference this large probably comes from another filling of the 4f orbitals. So the order is in doubt."]}}